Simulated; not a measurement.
{"formula": "FrLiZnTe2", "space_group": "I-4m2", "property": "spin–orbit splittings at the band edges", "method": {"name": "r²SCAN with spin–orbit coupling", "program": "dft", "known_error": "In our tests on 11 semiconductors with no atom heavier than tellurium, r²SCAN's split-off energies were typically 5% under the measured ones (in Carrier and Wei, arXiv:cond-mat/0403409), while its gaps are usually too narrow, and its spin splittings have had only one test against measurement (Sakano et al., arXiv:1205.3005)."}, "notes": ["The bands, and so the gap, were made self-consistent with spin–orbit coupling, with no atom moved.", "The remaining notes are on the crystal's structure and ground state.", "Nearly all the compounds of Fr from which the hull is built are copies of like elements' compounds, so a missing competing phase is likelier than usual.", "The gap in r²SCAN+rVV10 is typically 20 to 30% too narrow, by our tests.", "With spin–orbit coupling a gap in r²SCAN+rVV10 is usually too narrow, so it needn't be nearer the real one than the gap without."], "structure": {"cell": {"a": 4.474, "c": 15.743}, "sites": [["Fr", "2a", 0, 0, 0], ["Li", "2c", 0, 0.5, 0.25], ["Zn", "2d", 0, 0.5, 0.75], ["Te", "4e", 0, 0, 0.3489]], "relaxed_in": "r²SCAN+rVV10", "starting_structure": "a guess, made by putting other elements into another crystal's structure, with its cell estimated from like compounds, by learned potentials and a fit to DFT's volumes"}, "values": {"r²SCAN_gap_without_the_coupling_eV": 1.93, "r²SCAN_gap_with_the_coupling_eV": 1.64, "valence_top_at": "Γ", "conduction_bottom_at": "Γ", "valence_split_off_energy_eV": 0.92, "valence_spin_splitting_meV": 0, "valence_spin_splitting_coefficient_α_eV_Å": 0.06, "conduction_spin_splitting_meV": 1, "conduction_spin_splitting_coefficient_α_eV_Å": 0.18}, "ground_state": {"method": "r²SCAN+rVV10", "program": "dft", "energy_above_hull_meV_per_atom": 0, "magnetic_order": "none"}, "notes_on_the_results": {"notes": ["Without the coupling, the valence edge at Γ has three levels within 136 meV. With it, the second pair of levels there lies 74 meV lower than the first, and the third 963 meV lower. That fits one threefold level which the crystal field has split, with a split-off energy of 919 meV, though the levels' orbitals weren't examined.", "Without the coupling, the conduction edge isn't a threefold level that lies clear of the other bands, so it gets no split-off energy.", "Spins at the valence edge: the band's two branches lie within 1 meV of each other. Near Γ they part by 2αk, with a linear coefficient α of 0.06 eV Å across [0 0 1] and next to nothing along it. The two branches carry next to no spin.", "Spins at the conduction edge: the band's two branches lie 1.4 meV apart. The edge lies 0.004 Å⁻¹ from Γ, where time reversal makes them meet, and under 1 meV lower than the band there. Near Γ they part by 2αk, with a linear coefficient α of 0.18 eV Å across [0 0 1] and next to nothing along it. The spins turn the opposite way to k as k goes round the point, in Dresselhaus's pattern. Their component along any one axis makes up at most 50% of their squared length, with each direction of k weighted by its splitting squared. Rashba's pattern makes up 0% of the spins' squared length, with the same weights."]}, "run_times": {"this_property": ["r²SCAN single point, 2 runs (5 atoms): 8 s (75 k-points) and 15 s (243 k-points) on 4 vCPUs (Intel Xeon).", "r²SCAN single point with band energies, 2 runs (5 atoms, 75 k-points): 9 s (bands at 3 k-points) and 18 s (bands at 54 k-points) on 4 vCPUs (Intel Xeon).", "r²SCAN+SOC single point with band energies (5 atoms, 75 k-points, with a search for the band edges over many further k-points): 43 s on 16 vCPUs (Intel Xeon).", "Together these used 15 vCPU-minutes."]}}